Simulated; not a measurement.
{"formula": "Sr2CdRuO6", "space_group": "C2/m", "property": "electric field gradients and quadrupole couplings", "method": {"name": "r²SCAN", "program": "dft", "known_error": "In our tests on 74 crystals, none a known magnet or with a U, 83 quadrupole couplings lay typically 10% from the measured ones, but small ones can be far off, and in four salts with nearly degenerate d orbitals Fe's Mössbauer splittings were mostly 1.6 to 3 times too large."}, "notes": ["The gradients are for atoms at rest. Vzz is the tensor's principal value of largest size. A coupling is the size of eQVzz/h, for the isotope's tabulated quadrupole moment Q (Stone, IAEA, INDC(NDS)-0833, 2021). A site's number counts its element's sites in the structure's order.", "The gradients are those of the magnetic state, whose order, uneven filling of the orbitals or slight distortion can give a site a gradient or an asymmetry that the structure's symmetry forbids. Where it makes a site's atoms differ, the largest is given. An NQR line leaves out the hyperfine field of that order, which would split it.", "The remaining notes are on the crystal's structure and ground state.", "Without a U, r²SCAN can turn an insulating oxide or halide with moments into a metal.", "r²SCAN can give a metal moments that are too large, or that the real one lacks, and can choose the wrong order."], "caution": "Some of these results are doubtful; see the notes after them.", "values": {"sites": {"Sr": {"Vzz_1e21_V_per_m2": -4.46, "asymmetry": 0.66, "isotope": "87Sr", "quadrupole_coupling_size_MHz": 32.9, "highest_NQR_line_MHz": 5.29}, "Cd": {"Vzz_1e21_V_per_m2": -2.52, "asymmetry": 0.09}, "Ru": {"Vzz_1e21_V_per_m2": 3.92, "asymmetry": 0.46, "isotope": "101Ru", "quadrupole_coupling_size_MHz": 43.6, "highest_NQR_line_MHz": 12.6}, "O1": {"Vzz_1e21_V_per_m2": 6.07, "asymmetry": 0.21, "Vzz_axis": "towards a neighbouring Ru", "isotope": "17O", "quadrupole_coupling_size_MHz": 3.76, "highest_NQR_line_MHz": 1.12}, "O2": {"Vzz_1e21_V_per_m2": 6.69, "asymmetry": 0.33, "Vzz_axis": "towards a neighbouring Ru", "isotope": "17O", "quadrupole_coupling_size_MHz": 4.14, "highest_NQR_line_MHz": 1.22}}}, "structure": {"cell": {"a": 9.847, "b": 5.693, "c": 5.828, "beta": 124.69}, "sites": [["Sr", "4i", 0.2472, 0, 0.7364], ["Cd", "2a", 0, 0, 0], ["Ru", "2d", 0, 0.5, 0.5], ["O", "4i", 0.2744, 0, 0.1875], ["O", "8j", 0.0505, 0.2642, 0.3238]], "relaxed_in": "r²SCAN", "starting_structure": "a calculated one from the Alexandria database"}, "ground_state": {"method": "r²SCAN", "program": "dft", "energy_above_hull_meV_per_atom": 21, "magnetic_order": "ferromagnetic"}, "notes_on_the_results": {"notes": ["By Löwdin's projections, O1's p orbital along the axis of Vzz holds 1.57 electrons, and the two across it 1.69 each on average; O2's p orbital along the axis of Vzz holds 1.56 electrons, and the two across it 1.70 each on average. These counts move charge from anions to cations, so they compare only between sites with like neighbours, and to about 0.03 electron. In our tests an imbalance of under 0.2 electron followed the gradient poorly.", "At Sr, Cd and Ru, a coarser mesh of k-points may change the gradient by up to a quarter, or by 0.04 × 10²¹ V/m² where it is small.", "The remaining notes are on the crystal's structure and ground state.", "The ground state leaves out spin–orbit coupling, which is strong on Ru, and can change or remove the moments, and with them the order and any gap."]}, "run_times": {"this_property": ["r²SCAN single point with electric field gradients, 2 runs (10 atoms, spin-polarised): 79 s (11×11×11 k-mesh) and 2.4 min (3,150 k-points) on 16 vCPUs (Intel Xeon).", "r²SCAN single point (10 atoms, 784 k-points, spin-polarised): 71 s on 16 vCPUs (Intel Xeon).", "Together these used 78 vCPU-minutes."]}}